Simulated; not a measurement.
{"formula": "LaMn3Ti4O12", "space_group": "Im-3", "property": "relaxed structure and formation energy", "method": {"name": "r²SCAN+U (U = 1.7 eV on Mn and 1.4 eV on Ti)", "program": "dft", "known_error": "On oxides and halides with a U in our tests, it missed measured formation enthalpies by 0.03 eV per atom and volumes by 1% on average. Its competing phases and elements may have used any of our builds. Put on one zero, their energies agreed within 0.13 meV per atom in nine of ten, but about one magnetic run in fifty ended in another state."}, "notes": ["A learned potential took the relaxation's first steps, and DFT finished it. No distortion of lower symmetry was looked for, except any that an order of spins or orbitals brings, so the crystal may be unstable against one.", "The hull is built from a list of measured and predicted phases of these elements, in the same method. Most of those were relaxed by a learned potential and then loosely by DFT, which in a few left the potential's cell as it was.", "The energies of the metals with a U, and of O₂, F₂ and Cl₂, each have a shift that is fitted to measured formation enthalpies.", "The states at the Fermi level are averaged over about 0.1 eV.", "The formation energy is relative to double hcp La, Mn's fitted energy, Ti's fitted energy and O₂'s fitted energy.", "Our list of phases has no other structure of this formula, so none was compared.", "The relaxed crystal is itself among the listed phases, one from the Materials Project.", "r²SCAN+U can choose the wrong magnetic order, or give one to a crystal that really has none."], "caution": "Some of these results are doubtful; see the notes after them.", "values": {"formation_energy_eV_per_atom": -3.002, "energy_above_hull_meV_per_atom": 31, "band_gap_eV": 0.0, "states_at_fermi_level_per_eV_per_atom": 0.14, "unenhanced_sommerfeld_coefficient_mJ_per_K2_per_mol_of_atoms": 0.34, "density_g_per_cm3": 5.22, "volume_Å3_per_atom": 10.93, "magnetic_order": "ferromagnetic", "kind_of_order_is_decided_in_this_method": false, "net_moment_μB_per_formula_unit": 16.0, "dimensions_of_bonding": 3, "is_polar": false, "nearest_neighbours_Å": {"Ti–O": 1.98, "Mn–O": 2.12, "La–O": 2.66}, "neighbours": {"La": "12 O at 2.66 Å [LaO₁₂ icosahedron]", "Mn": "8 O (4 at 2.12 and 4 at 2.82 Å) [MnO₄ square, angles 86 to 94°; 4 more O at 3.25 Å]", "Ti": "6 O at 1.98 Å [TiO₆ octahedron]", "O": "2 Ti at 1.98 Å, 2 Mn at 2.12 and 2.82 Å and 1 La at 2.66 Å"}, "shortest_distances_of_other_pairs_Å": {"La–Ti": 3.29, "Mn–Ti": 3.29, "La–Mn": 3.79, "Mn–Mn": 3.79, "Ti–Ti": 3.79}, "lowest_mixture_of_other_formulas": [{"formula": "MnTiO3", "space_group": "R-3", "share_of_atoms": 0.667, "formation_energy_eV_per_atom": -2.84, "structure_is_from": "the Materials Project"}, {"formula": "La2Ti2O7", "space_group": "P2_1", "share_of_atoms": 0.183, "formation_energy_eV_per_atom": -3.661, "structure_is_from": "the Materials Project"}, {"formula": "LaTi2O5", "space_group": "Pba2", "share_of_atoms": 0.133, "formation_energy_eV_per_atom": -3.51, "structure_is_by_analogy": true}, {"formula": "Mn", "share_of_atoms": 0.017}], "energy_above_that_mixture_meV_per_atom": 31}, "structure": {"cell": {"a": 7.589}, "sites": [["La", "2a", 0, 0, 0], ["Mn", "6b", 0, 0.5, 0.5], ["Ti", "8c", 0.25, 0.25, 0.25], ["O", "24g", 0, 0.1896, 0.2951]], "relaxed_in": "r²SCAN+U (U = 1.7 eV on Mn and 1.4 eV on Ti)", "before_relaxation": {"source": "a calculated one from the Materials Project", "space_group": "Im-3", "cell": {"a": 7.648}, "sites": [["La", "2a", 0, 0, 0], ["Mn", "6b", 0, 0.5, 0.5], ["Ti", "8c", 0.25, 0.25, 0.25], ["O", "24g", 0, 0.1911, 0.2935]]}}, "notes_on_the_results": {"notes": ["Through its 12 O, La shares faces with 8 Ti, edges with 6 Mn, and corners with 12 Mn. Through its 8 O, Mn shares edges with 2 La, 4 Mn and 8 Ti, and corners with 4 La. Through its 6 O, Ti shares faces with 2 La, edges with 6 Mn, and corners with 6 Ti (Ti–O–Ti 146°).", "The lowest calculated mixture of competing phases rests on the fitted energy of Mn, with which that metal's compounds are usually off by 0.1 eV for each of its atoms, and seldom by over 0.3. Alloys and other metal-rich compounds of Mn are left out in r²SCAN+U, and one of them might lower the mixture.", "The magnetic order is undecided, since the lowest states are too close to rank with confidence.", "Occupations of the d shells' natural orbitals, out of 1 for each spin, with U = 1.7 eV on Mn and 1.4 eV on Ti: Mn, majority 1.00 × 3, 0.98, 0.97 and minority 0.12, 0.05, 0.04, 0.03, 0.02; Ti, majority 0.34, 0.28 × 2, 0.20 × 2 and minority 0.27 × 2, 0.15, 0.13 × 2.", "The electrons with a U may settle in several states, and this is the lowest that a search found in this cell.", "Its Fermi level lies about 0.8 eV above a gap of about 0.8 eV, with 1 electron between them for every 20 atoms.", "The crystal comes out as a metal with its U, which suits insulators: a U favours moments, and an order of charges or orbitals that would open a gap can be missed."]}, "run_times": {"relaxation_and_ground_state": ["The learned potential PET-OMat, first guess at the structure, which DFT may not use (20 atoms): 15 s on 4 vCPUs (AMD EPYC).", "r²SCAN+U single point, 4 runs (20 atoms, spin-polarised): from 12 s (5×5×5 k-mesh, light settings) to 25 s (4×4×4 k-mesh) on 4 vCPUs (AMD EPYC), summing to 63 s.", "r²SCAN+U single point, 6 runs (spin-polarised): from 10 s (20 atoms, 5×5×5 k-mesh, light settings) to 75 s (40 atoms, 256 k-points) on 16 vCPUs (AMD EPYC), summing to 2.8 min.", "r²SCAN+U search for the lowest filling of the orbitals, 2 runs (20 atoms, 3×3×3 k-mesh, spin-polarised, light settings): 11 s to 8.0 min each on 4 vCPUs (AMD EPYC).", "r²SCAN+U relaxation, 2 runs (spin-polarised): 13 s (20 atoms, 6×6×6 k-mesh, 5 steps) and 61 s (40 atoms, 5×5×5 k-mesh, 4 steps) on 16 vCPUs (AMD EPYC).", "r²SCAN+U single point, 2 runs (20 atoms, 3×3×3 k-mesh, spin-polarised, light settings): 11 s each on 4 vCPUs (AMD EPYC).", "r²SCAN+U single point with band energies, 2 runs (20 atoms, 8×8×8 k-mesh, spin-polarised): 12 s (bands at 2 k-points) and 20 s (bands at 57 k-points) on 16 vCPUs (AMD EPYC).", "Together these used 1.9 vCPU-hours."]}}